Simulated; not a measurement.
{"formula": "Ni12Sn3As", "space_group": "P4/mmm", "property": "optical response and colour of a metal", "method": {"name": "r²SCAN", "program": "dft", "known_error": "In our tests on 21 metals, its reflectance near 633 nm missed the measured one by 4 percentage points in the median, but by 19 to 28 in copper, TiN and AuAl₂, and in an earlier test by 38 in VN."}, "notes": ["The spectrum is that of independent particles, without local fields or spin–orbit coupling. The free electrons' damping isn't calculated, but taken as 0.1 eV. The transitions between bands are smeared by 0.1 eV, and their lifetimes, which would smooth peaks and dips, are left out.", "A reflectance is a flat surface's at normal incidence, and the colour is that of its mirror reflection in daylight. They and ε are means over polarisations. The film is free-standing and has that mean ε, and the sunlight is AM1.5G. The sphere is far smaller than the wavelength, and a value for a range is a mean over photon energy.", "The lowest plasmon is taken as the first energy at which ε₁ rises through zero with an ε₂ under 2, or under 5 if that zero is sharp. The strongest peak of energy loss can lie far higher. Over 8 eV ε₁ often grazes zero, so the plasmon can be many eV wide, and another zero could have counted. Its energy hasn't been tested against measurement."], "values": {"unscreened_plasma_energy_of_free_electrons_eV": 2.12, "least_unscreened_plasma_energy_over_polarisations_eV": 1.7, "polarisation_of_plasmon_and_onset": "across c", "lowest_plasmon_eV": 16.98, "interband_onset_eV": null, "reflectance_percent": {"450 nm": 50, "550 nm": 63, "633 nm": 69, "650 nm": 70}, "permittivity_at_633_nm": {"ε1": -14, "ε2": 21}, "interband_ε2": {"0.5 eV": 35, "0.75 eV": 62, "1 eV": 77, "1.25 eV": 63, "1.5 eV": 48, "2 eV": 19, "3 eV": 8.9, "5 eV": 8.8}, "plasmonic_quality_−ε1/ε2_at_633_nm": 0.68, "colour_CIELAB": {"L*": 84, "a*": 0, "b*": 12, "C*": 12}, "sunlight_absorbed_by_an_opaque_piece_percent": 35, "daylight_through_a_10_nm_film_percent": 26, "width_of_hyperbolic_range_eV": 0.0, "absorption_of_a_small_sphere_in_water_um2_per_um3": {"400 to 700 nm": 21, "700 to 1350 nm": 2.7}, "mean_interband_ε2_from_800_to_2500_nm": 61}, "structure": {"cell": {"a": 3.658, "c": 14.577}, "sites": [["Ni", "1a", 0, 0, 0], ["Ni", "1b", 0, 0, 0.5], ["Ni", "2g", 0, 0, 0.2567], ["Ni", "4i", 0, 0.5, 0.1276], ["Ni", "4i", 0, 0.5, 0.3846], ["Sn", "1c", 0.5, 0.5, 0], ["Sn", "2h", 0.5, 0.5, 0.254], ["As", "1d", 0.5, 0.5, 0.5]], "relaxed_in": "r²SCAN", "starting_structure": "a calculated one from the Alexandria database"}, "ground_state": {"method": "r²SCAN", "program": "dft", "energy_above_hull_meV_per_atom": 22, "magnetic_order": "none"}, "notes_on_the_results": {"notes": ["The free electrons' plasma energy is 2.12 eV (2.3 across c and 1.7 along c). The plasmon is given for light polarised across c, where the crystal conducts best. That polarisation's ε₁ first rises through zero at 0.27 eV, but with an ε₂ of 53 that is too damped to count as a plasmon. The lowest zero that is sharp, or has little loss, is the plasmon at 16.98 eV.", "Up to 8 eV, the mean ε₂ of the transitions between bands has local peaks of 78 at 1.0 eV and 11 at 4.0 eV. For light polarised across c, the ε₂ of the transitions between bands is already over 1 at 0.3 eV, the lowest energy that is looked at, so no onset is given. A clear window, in which it stays under 1 just above the plasmon, is looked for only where the plasmon lies under 5 eV.", "The absorption of a small sphere of it in water has no strong, clear peak between 0.5 and 5 eV, but rises to 49 μm² per μm³ by 5 eV. The sphere's plasmon needs ε₁ near −3.5 and a small ε₂.", "From 3.18 eV to 3.24 eV, ε₁ is negative for one polarisation and positive for another. But to count as hyperbolic it has to be larger in size than ε₂ in both, and no such range is 0.05 eV wide. Within that stretch it comes nearest at 3.21 eV, where ε is −0.21 + 8.4i across c and 0.23 + 8.6i along c."]}, "run_times": {"this_property": ["r²SCAN single point with independent-particle optics (16 atoms, 288 k-points, 263 bands, k·p interpolation between the k-points): 6.7 min on 4 vCPUs (Intel Xeon)."]}}